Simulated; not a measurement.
{"formula": "Cs3RhCl6", "space_group": "C2/m", "property": "Bader charges", "method": {"name": "r²SCAN+rVV10, with Bader's analysis of the density", "program": "our DFT code", "known_error": "In our tests on over 100 crystals, our DFT code's and VASP's mean charges of an element differed by 0.01 e in the median, and by about 0.3 e at most, in perchlorates, where our DFT code's match a calculation with all the electrons."}, "notes": ["A Bader charge is not an oxidation state: in a salt it's usually smaller, and in an alloy it also counts how the atoms share the space.", "Our own script averages the atoms' charges, and gives any maximum of the density on a bond between two like atoms of a non-metal or metalloid to those atoms.", "The remaining notes are on the crystal's structure and ground state.", "In our tests on compounds of Rh, Ir, Pd, Pt or Au with oxygen or a halogen, the gap in r²SCAN+rVV10 was typically 30 to 50% narrower than HSE06's, which may itself be too wide."], "values": {"mean_charges_e": {"Cs": 0.87, "Rh": 1.04, "Cl": -0.61}, "mean_basin_volumes_Å3": {"Cs": 39.1, "Rh": 13.2, "Cl": 32.2}}, "structure": {"cell": {"a": 12.954, "b": 7.419, "c": 8.076, "beta": 122.36}, "sites": [["Cs", "2a", 0, 0, 0], ["Cs", "4i", 0.2351, 0, 0.737], ["Rh", "2d", 0, 0.5, 0.5], ["Cl", "4i", 0.2958, 0, 0.2329], ["Cl", "8j", 0.0451, 0.2772, 0.3415]], "relaxed_in": "r²SCAN+rVV10", "starting_structure": "a calculated one from the Open Quantum Materials Database"}, "ground_state": {"method": "r²SCAN+rVV10", "program": "our DFT code", "energy_above_hull_meV_per_atom": 37, "magnetic_order": "none"}, "notes_on_the_results": {"notes": ["The remaining notes are on the crystal's structure and ground state.", "Another structure of this formula, one built by analogy with a form of K₃RhCl₆, in space group P2_1/c, lies 32 meV per atom below the crystal."]}, "run_times": {"this_property": ["Our DFT code, r²SCAN+rVV10 single point with Bader charges (10 atoms, 120 k-points): 14 s on 16 vCPUs (Intel Xeon)."]}}